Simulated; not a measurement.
{"formula": "TaFe2Pd9", "space_group": "P4/mmm", "property": "electric field gradients and quadrupole couplings", "method": {"name": "r²SCAN", "program": "our DFT code", "known_error": "In our tests on 74 crystals, none a known magnet or with a U, 83 quadrupole couplings lay typically 10% from the measured ones, but small ones can be far off, and in four salts with nearly degenerate d orbitals Fe's Mössbauer splittings were mostly 1.6 to 3 times too large."}, "notes": ["The gradients are for atoms at rest. Vzz is the tensor's principal value of largest size. A coupling is the size of eQVzz/h, for the isotope's tabulated quadrupole moment Q (Stone, IAEA, INDC(NDS)-0833, 2021). A site's number counts its element's sites in the structure's order.", "Spin–orbit coupling is left out, which can move the gradients at and beside Ta. In our tests it moved some heavy elements' by next to nothing, and Bi's in Bi₂Se₃ by over half.", "The remaining notes are on the crystal's structure and ground state.", "r²SCAN puts the magnetic metals Cr, Fe and Co too low in energy beside many of their compounds, so one that has been made can seem unstable, most of all where that element is among its competing phases.", "r²SCAN can give a metal moments that are too large, or that the real one lacks, and can choose the wrong order."], "caution": "Some of these results are doubtful; see the notes after them.", "structure": {"cell": {"a": 3.886, "c": 11.681}, "sites": [["Ta", "1a", 0, 0, 0], ["Fe", "2g", 0, 0, 0.3411], ["Pd", "1c", 0.5, 0.5, 0], ["Pd", "2e", 0, 0.5, 0.5], ["Pd", "2h", 0.5, 0.5, 0.3326], ["Pd", "4i", 0, 0.5, 0.1656]], "relaxed_in": "r²SCAN", "starting_structure": "a guess, made by putting other elements into a known structure and scaling its cell"}, "values": {"sites": {"Ta": {"Vzz_1e21_V_per_m2": -1.85, "asymmetry": 0.11, "isotope": "181Ta", "quadrupole_coupling_size_MHz": 142, "highest_NQR_line_MHz": 30.4}, "Fe": {"Vzz_1e21_V_per_m2": 0.47, "asymmetry": 0.12}, "Pd1": {"Vzz_1e21_V_per_m2": -9.18, "asymmetry": 0.0, "Vzz_axis": "along c", "isotope": "105Pd", "quadrupole_coupling_size_MHz": 146, "highest_NQR_line_MHz": 43.9}, "Pd2": {"Vzz_1e21_V_per_m2": -4.93, "asymmetry": 0.15, "Vzz_axis": "at right angles to c", "isotope": "105Pd", "quadrupole_coupling_size_MHz": 78.7, "highest_NQR_line_MHz": 23.5}, "Pd3": {"Vzz_1e21_V_per_m2": -4.9, "asymmetry": 0.08, "Vzz_axis": "along c", "isotope": "105Pd", "quadrupole_coupling_size_MHz": 78.2, "highest_NQR_line_MHz": 23.4}, "Pd4": {"Vzz_1e21_V_per_m2": -7.27, "asymmetry": 0.03, "Vzz_axis": "at right angles to c", "isotope": "105Pd", "quadrupole_coupling_size_MHz": 116, "highest_NQR_line_MHz": 34.8}}}, "ground_state": {"method": "r²SCAN", "program": "our DFT code", "energy_above_hull_meV_per_atom": 3, "magnetic_order": "antiferromagnetic"}, "notes_on_the_results": {"notes": ["By Löwdin's projections, Pd1's d orbitals hold 9.24 electrons, and dxy + dx²−y² − (dxz + dyz)/2 − dz² is −0.10, with z along the axis of Vzz; Pd2's d orbitals hold 9.36 electrons, and dxy + dx²−y² − (dxz + dyz)/2 − dz² is −0.02, with z along the axis of Vzz; Pd4's d orbitals hold 9.30 electrons, and dxy + dx²−y² − (dxz + dyz)/2 − dz² is −0.06, with z along the axis of Vzz. These counts move charge from anions to cations, so they compare only between sites with like neighbours, and to about 0.03 electron. A positive imbalance makes Vzz more positive, but uneven p orbitals, which aren't counted, often outweigh it.", "The gradient at Pd1, Pd2, Pd3 and Pd4 is what is left of large parts that cancel. In our repeats of gradients over 0.3 × 10²¹ V/m² that passed our other checks, our DFT code's and VASP's sizes differed by over a quarter at 3 of 36 sites of Pd and 12 of 55 of Pt.", "At Ta and Fe, a coarser mesh of k-points may change the gradient by up to a quarter, or by 0.04 × 10²¹ V/m² where it is small.", "The gradients are those of the magnetic state, whose order, uneven filling of the orbitals or slight distortion can give a site a gradient or an asymmetry that the structure's symmetry forbids. Where it makes a site's atoms differ, the largest is given. Vzz runs from −4.93 to −4.41 at Pd2. An NQR line leaves out the hyperfine field of that order, which would split it.", "The remaining notes are on the crystal's structure and ground state.", "In its magnetic order, a distortion strains the crystal by up to 0.3%, which is averaged out in the structure that is given."]}, "run_times": {"this_property": ["Our DFT code, r²SCAN single point with electric field gradients, 2 runs (24 atoms, spin-polarised): 41 s (270 k-points) and 2.5 min (528 k-points) on 16 vCPUs.", "Our DFT code, r²SCAN single point (24 atoms, 270 k-points, spin-polarised): 72 s on 16 vCPUs (AMD EPYC).", "Together these used 69 vCPU-minutes."]}}